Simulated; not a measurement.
{"formula": "BaRu2Ge2", "space_group": "Fddd", "property": "surface energy and work function", "of": {"face": "(0 0 1)", "terminations": ["2 Ru, with BaGe2 at 1.58 Å beneath it as cut", "BaGe2, with 2 Ru at 1.58 Å beneath it as cut"]}, "method": {"name": "r²SCAN on a slab", "program": "dft", "known_error": "In our r²SCAN tests, work functions were 0.2 eV too low on average and up to 0.7 (37 faces of 16 crystals), and five elements' mean surface energies within 21% of measurement; compounds' are untested."}, "notes": ["The surface stress is rough: in our test on one face of a metal, it went from 0.8 to 1.9 N/m with the mesh and the thickness.", "The slab's two sides differ, so its energy and stress are their means, and any pair of numbers is in the order of the terminations.", "The slab is bare and stoichiometric. A learned potential (PET-OMat) chose its cut and starting positions, from which r²SCAN relaxed it, with its middle held. A reconstruction may have been missed, and no other thickness was tried."], "values": {"mean_surface_energy_J_per_m2": 1.81, "work_function_eV": [3.84, 2.75], "mean_tensile_surface_stress_averaged_over_directions_N_per_m": 1.2, "outer_atoms_move_out_from_slab_middle_A": [{"Ru": -0.14}, {"Ba": 0.02, "Ge": -0.11}]}, "structure": {"origin_choice": 2, "cell": {"a": 6.479, "b": 10.573, "c": 12.61}, "sites": [["Ba", "8a", 0.125, 0.125, 0.125], ["Ru", "16g", 0.125, 0.125, 0.5012], ["Ge", "16f", 0.125, 0.4487, 0.125]], "relaxed_in": "r²SCAN", "starting_structure": "a calculated one from the Materials Project", "slab": {"atoms": 20, "thickness_A": 12.6, "surface_cell": {"a": 6.2, "b": 6.2, "gamma": 117.0}}}, "ground_state": {"method": "r²SCAN", "program": "dft", "energy_above_hull_meV_per_atom": 0, "magnetic_order": "none"}, "notes_on_the_results": {"notes": ["The cut breaks 11.7 Ba–Ge (3.63 Å), 11.7 Ba–Ru (3.48 to 3.60 Å), 11.7 Ru–Ge (2.40 to 2.43 Å) and 2.9 Ru–Ru (3.12 Å) bonds per nm², for the two new faces together.", "Another cut of this face gives 1.73 J/m²."]}, "run_times": {"this_property": ["The learned potential PET-OMat, first guess at the structure, which DFT may not use (10 atoms): 7 s on 4 vCPUs (AMD EPYC).", "The learned potential PET-OMat, screening and relaxations of candidate slabs, 3 runs (at most 112 atoms): from 55 s (1 face) to 2.3 min (13 faces) on 16 vCPUs, summing to 4.2 min.", "r²SCAN relaxation in a fixed cell, 4 runs (cell with vacuum): from 45 s (30 atoms, 36 k-points, 5 steps) to 64 s (40 atoms, 24 k-points, 7 steps) on 16 vCPUs (AMD EPYC), summing to 3.5 min.", "r²SCAN single point, 8 runs: from 22 s (10 atoms, 891 k-points) to 69 s (20 atoms, 495 k-points) on 16 vCPUs (AMD EPYC), summing to 6.8 min.", "Together these used 3.9 vCPU-hours.", "These runs were for 4 cuts of its faces together."]}}